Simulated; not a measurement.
{"material": "amorphous SiO₂/largely crystalline HfO₂ with an oxide layer of 50% Hg and 50% Lu", "family": "dipole layers between amorphous silica and largely crystalline hafnia", "design": {"dopant": "Lu", "codopant": "Hg", "share": 50}, "added_cations_1e14_per_cm2": {"Hg": 3.63, "Lu": 3.63}, "method": "Learned potentials made this structure. NEP89 quenched the two films, and PET-MAD relaxed them, and then, with every mass set to 25 u, melted the middle of the stack at 5000 K, held it at 3200 K for 4.5 ps, cooled it to 1400 K in 9 ps and then to 100 K, and relaxed it. r²SCAN at 500 eV (PAW, Γ point, dipole correction) then relaxed it for up to 12 steps, towards 0.12 eV/Å. Atoms tagged 0 stayed where the potentials put them, and those tagged 2 moved as one body. The undoped stacks' and crystalline oxides' values were calculated beforehand in the DFT code, with the same PAW files. A threshold shift is the vacuum step of a blank, which is the same stack with a layer of HfO₂, less this stack's.", "check_against_measurements": "This method missed its check: for six elements, differences between mean shifts were 0.32 V off, where 0.25 was allowed and predicting no change gives 0.44. That supports a large change's direction, and not its size. The other quantities are unchecked. No measured shift was compared for Hg. No measured shift was compared for Lu.", "limits": "There is no silicon channel, gate metal or fixed charge, and the layer was put at the interface by hand. The potentials have no explicit long-range electrostatics. PET-MAD's energies favour large dipoles more than r²SCAN's do, so it probably exaggerates differences between layers. The slab's free faces can set its gap. The melt's height is fixed by an assumed volume for each oxide, which the added thickness mostly repeats.", "note": "This is one small glass. Its step scatters from glass to glass by 0.6 to 1.2 V, depending on the layer, so only the mean of many is a prediction. A state's shares are as the DFT code divides it among the atoms, and another division would give other shares.", "zero_of_the_shifts": "The blank only adds HfO₂ to HfO₂, which should shift nothing, yet its vacuum step lies 0.26 ± 0.05 V from that of the stack with no layer, for an unknown cause. So the zero of these shifts is unsure by about that much, and those from the blank were mostly more negative than the measured ones.", "r2SCAN": {"vacuum_step_hafnia_less_silica_eV": -0.85, "slab_gap_eV": 1.629, "highest_filled_state_shares": {"O": 0.92, "Si": 0.0, "Hf": 0.07, "Lu": 0.0, "Hg": 0.0}, "lowest_empty_state_shares": {"O": 0.51, "Si": 0.02, "Hf": 0.02, "Lu": 0.02, "Hg": 0.44}, "threshold_shift_V": -0.295, "largest_force_left_eV_per_angstrom": 0.158, "dopants": {"Hg": {"effective_coordination_number": 2.37, "oxygen_bond_angstrom": 2.116, "share_of_its_oxygens_on_Si": 0.38, "share_of_its_oxygens_on_Hf": 0.5}, "Lu": {"effective_coordination_number": 5.02, "oxygen_bond_angstrom": 2.189, "share_of_its_oxygens_on_Si": 0.53, "share_of_its_oxygens_on_Hf": 0.4}}, "Si_O_Si_bridges": 40, "oxygens_on_one_Si": 16, "O_O_bonds": 0}, "structure_from_the_learned_potentials": {"cell_angstrom": [10.5, 10.5, 29.0], "elements": "O O O O O O O O O Si O O Si Si O Si Si Si O O O O O O O Si O O O O O Si O O O O O O O O O O Si Si Si O Si O O O Si O O O Si Si O O Si Si Si O Si O Si Si O O Si O Si Si O Hf O O Hf Hf Hf O O Hf Hf O O O O Hf O O O O Hf Hf Hf Hf Hf O O O O Hf Hf O O O Hf O Hf O O O Hf Hf O O Hf O O Hf O Hf O O O Hf Hf O O O O O O Hf O O O O O O O O O O O Lu Lu O Hg O Hg Hg O Lu O O O O O Hg O Lu", "tags": "011011101101010001010010001001110010000111001101111111010001000001001111211122121221111211221111112221122222122211212222221212211111221222121111111111111111111111", "positions_angstrom": [[2.528, 2.356, 7.786], [3.531, 9.17, 9.976], [9.241, 0.334, 10.52], [9.384, 2.866, 5.514], [2.87, 3.332, 12.096], [3.822, 1.894, 10.12], [3.963, 8.306, 15.626], [5.701, 1.542, 8.172], [2.159, 0.821, 12.148], [2.154, 8.327, 9.782], [9.777, 0.232, 5.783], [2.077, 7.224, 10.981], [1.121, 2.605, 8.56], [8.942, 0.769, 12.075], [4.651, 5.591, 5.244], [5.046, 5.304, 8.398], [5.757, 1.38, 6.559], [9.877, 9.549, 9.787], [10.267, 6.33, 7.599], [5.563, 2.233, 13.259], [6.161, 8.542, 7.901], [0.676, 4.146, 8.404], [7.162, 2.979, 15.901], [8.3, 8.687, 6.232], [2.06, 7.514, 8.384], [2.782, 2.344, 6.168], [4.253, 8.039, 12.233], [6.246, 7.569, 5.458], [6.214, 5.723, 7.366], [9.417, 8.129, 10.432], [0.999, 9.461, 9.9], [2.823, 7.277, 12.427], [2.756, 3.814, 5.48], [6.211, 10.37, 6.084], [6.303, 1.981, 10.72], [10.495, 1.789, 7.719], [9.468, 9.701, 8.238], [2.093, 6.323, 6.075], [4.251, 1.66, 5.946], [6.053, 8.75, 10.48], [1.288, 2.223, 10.108], [7.426, 6.806, 9.512], [6.706, 8.83, 6.404], [8.045, 3.649, 6.1], [4.652, 9.177, 11.16], [4.863, 0.062, 11.904], [3.29, 5.213, 6.062], [8.366, 6.292, 12.045], [9.222, 2.35, 12.393], [4.872, 6.642, 9.304], [3.689, 3.819, 16.577], [5.386, 3.974, 9.273], [7.404, 0.423, 12.468], [3.101, 5.95, 13.267], [1.117, 7.121, 7.113], [6.006, 1.183, 12.138], [1.428, 1.684, 5.519], [7.371, 4.934, 5.272], [9.78, 4.975, 8.365], [2.55, 2.078, 11.166], [6.162, 5.963, 5.761], [6.855, 2.518, 6.124], [9.676, 9.382, 6.667], [8.59, 4.231, 7.54], [10.389, 1.69, 6.087], [6.128, 7.698, 9.263], [3.717, 4.89, 7.593], [0.492, 8.458, 6.422], [8.681, 6.69, 10.52], [9.445, 5.398, 9.886], [5.256, 2.354, 9.532], [5.396, 8.949, 15.644], [3.557, 9.233, 23.756], [1.369, 4.15, 18.876], [0.273, 2.52, 19.391], [6.929, 5.313, 20.156], [1.808, 2.832, 23.326], [1.809, 8.081, 23.324], [10.248, 6.5, 16.871], [7.06, 6.792, 23.692], [2.92, 2.759, 19.504], [3.557, 5.417, 22.225], [5.308, 8.08, 23.324], [7.009, 0.324, 20.033], [7.969, 3.008, 19.082], [10.083, 4.49, 17.764], [8.318, 6.092, 16.081], [0.062, 0.167, 22.225], [10.454, 0.187, 20.206], [1.715, 0.782, 17.625], [0.056, 3.982, 23.749], [5.307, 9.547, 21.936], [1.721, 0.923, 19.503], [5.456, 9.706, 19.15], [4.798, 2.286, 19.456], [7.505, 7.662, 17.402], [0.488, 9.763, 17.038], [9.315, 0.573, 17.689], [0.059, 6.793, 23.692], [3.56, 1.542, 23.698], [1.809, 4.296, 21.934], [1.248, 10.128, 13.432], [5.388, 6.486, 19.533], [8.811, 9.551, 21.932], [1.811, 1.57, 21.744], [8.812, 6.822, 21.738], [8.808, 2.83, 23.319], [0.059, 9.234, 23.75], [8.824, 4.824, 19.441], [7.056, 3.981, 23.745], [5.305, 1.568, 21.738], [7.06, 1.541, 23.689], [8.867, 1.296, 19.503], [2.17, 7.426, 19.639], [5.308, 6.819, 21.74], [5.597, 10.322, 14.878], [5.307, 2.831, 23.319], [8.808, 4.299, 21.931], [8.814, 1.571, 21.736], [0.058, 5.416, 22.224], [1.811, 6.818, 21.741], [7.059, 0.165, 22.223], [5.96, 9.18, 17.217], [3.558, 3.984, 23.752], [0.662, 5.704, 15.237], [7.058, 5.416, 22.224], [3.558, 0.166, 22.23], [0.149, 5.234, 20.203], [0.897, 0.069, 15.239], [2.192, 3.861, 17.08], [4.049, 8.151, 19.366], [3.788, 0.374, 20.052], [1.811, 9.545, 21.932], [8.81, 8.083, 23.32], [5.985, 6.211, 17.655], [3.558, 6.791, 23.696], [0.059, 1.542, 23.696], [5.306, 4.298, 21.93], [4.828, 3.538, 17.739], [7.059, 9.232, 23.749], [6.675, 8.103, 19.369], [1.507, 6.247, 18.226], [3.535, 5.642, 20.044], [1.136, 7.981, 16.335], [6.261, 4.884, 13.757], [5.622, 1.58, 15.932], [2.573, 6.8, 15.303], [4.106, 5.164, 15.722], [7.749, 3.658, 13.014], [6.59, 7.839, 15.296], [7.49, 7.232, 13.581], [0.069, 3.734, 14.598], [1.906, 8.215, 13.417], [6.51, 4.983, 15.938], [5.244, 1.003, 18.05], [9.894, 10.253, 12.899], [9.278, 8.486, 16.948], [8.815, 6.581, 18.551], [3.922, 2.716, 15.384], [9.293, 2.455, 16.513], [1.388, 9.055, 18.917], [4.216, 3.99, 13.545]]}, "structure_after_r2SCAN": {"cell_angstrom": [10.5, 10.5, 29.0], "elements": "O O O O O O O O O Si O O Si Si O Si Si Si O O O O O O O Si O O O O O Si O O O O O O O O O O Si Si Si O Si O O O Si O O O Si Si O O Si Si Si O Si O Si Si O O Si O Si Si O Hf O O Hf Hf Hf O O Hf Hf O O O O Hf O O O O Hf Hf Hf Hf Hf O O O O Hf Hf O O O Hf O Hf O O O Hf Hf O O Hf O O Hf O Hf O O O Hf Hf O O O O O O Hf O O O O O O O O O O O Lu Lu O Hg O Hg Hg O Lu O O O O O Hg O Lu", "tags": "011011101101010001010010001001110010000111001101111111010001000001001111211122121221111211221111112221122222122211212222221212211111221222121111111111111111111111", "positions_angstrom": [[2.528, 2.356, 7.786], [3.58, 9.171, 9.943], [9.343, 0.402, 10.522], [9.384, 2.866, 5.514], [2.613, 3.261, 12.228], [3.86, 2.018, 10.215], [3.926, 8.185, 15.527], [5.701, 1.542, 8.172], [2.23, 0.698, 12.067], [2.195, 8.332, 9.764], [9.777, 0.232, 5.783], [2.142, 7.204, 10.937], [1.121, 2.605, 8.56], [9.087, 0.796, 12.087], [4.651, 5.591, 5.244], [5.046, 5.304, 8.398], [5.757, 1.38, 6.559], [9.917, 9.574, 9.779], [10.267, 6.33, 7.599], [5.585, 2.249, 13.159], [6.161, 8.542, 7.901], [0.676, 4.146, 8.404], [7.333, 2.887, 15.644], [8.3, 8.687, 6.232], [2.06, 7.514, 8.384], [2.782, 2.344, 6.168], [4.269, 8.07, 12.23], [6.246, 7.569, 5.458], [6.214, 5.723, 7.366], [9.425, 8.169, 10.436], [1.035, 9.46, 9.888], [2.875, 7.236, 12.386], [2.756, 3.814, 5.48], [6.211, 10.37, 6.084], [6.39, 1.99, 10.648], [10.495, 1.789, 7.719], [9.468, 9.701, 8.238], [2.093, 6.323, 6.075], [4.251, 1.66, 5.946], [6.107, 8.696, 10.487], [1.287, 2.195, 10.104], [7.487, 6.8, 9.458], [6.706, 8.83, 6.404], [8.045, 3.649, 6.1], [4.702, 9.165, 11.127], [4.982, 0.063, 11.819], [3.29, 5.213, 6.062], [8.426, 6.284, 12.008], [9.433, 2.404, 12.528], [4.905, 6.628, 9.325], [3.781, 3.712, 16.51], [5.422, 3.983, 9.258], [7.531, 0.589, 12.473], [3.164, 5.885, 13.182], [1.117, 7.121, 7.113], [6.083, 1.206, 12.059], [1.428, 1.684, 5.519], [7.371, 4.934, 5.272], [9.78, 4.975, 8.365], [2.522, 2.038, 11.186], [6.162, 5.963, 5.761], [6.855, 2.518, 6.124], [9.676, 9.382, 6.667], [8.59, 4.231, 7.54], [10.389, 1.69, 6.087], [6.169, 7.674, 9.246], [3.717, 4.89, 7.593], [0.492, 8.458, 6.422], [8.723, 6.709, 10.49], [9.49, 5.401, 9.895], [5.284, 2.377, 9.519], [5.34, 8.876, 15.49], [3.595, 9.188, 23.546], [1.548, 4.143, 18.793], [0.375, 2.556, 19.241], [6.968, 5.279, 19.945], [1.846, 2.788, 23.116], [1.847, 8.037, 23.113], [10.177, 6.393, 16.638], [7.098, 6.747, 23.482], [3.041, 2.737, 19.375], [3.595, 5.373, 22.015], [5.346, 8.036, 23.114], [7.04, 0.29, 19.82], [8.054, 2.983, 18.922], [10.15, 4.433, 17.577], [8.307, 6.042, 15.831], [0.1, 0.123, 22.015], [10.505, 0.155, 19.972], [1.735, 0.683, 17.479], [0.094, 3.938, 23.539], [5.345, 9.503, 21.726], [1.769, 0.957, 19.331], [5.437, 9.651, 18.978], [4.907, 2.216, 19.335], [7.477, 7.646, 17.226], [0.459, 9.694, 16.885], [9.355, 0.61, 17.458], [0.097, 6.749, 23.482], [3.598, 1.498, 23.488], [1.847, 4.252, 21.724], [1.325, 10.011, 13.372], [5.387, 6.427, 19.344], [8.849, 9.507, 21.722], [1.848, 1.525, 21.534], [8.85, 6.778, 21.528], [8.846, 2.786, 23.108], [0.097, 9.19, 23.54], [8.875, 4.805, 19.316], [7.094, 3.936, 23.535], [5.343, 1.524, 21.528], [7.098, 1.497, 23.479], [8.892, 1.222, 19.327], [2.148, 7.324, 19.401], [5.346, 6.775, 21.53], [5.508, 10.229, 14.681], [5.345, 2.786, 23.109], [8.846, 4.255, 21.721], [8.852, 1.527, 21.526], [0.096, 5.372, 22.014], [1.849, 6.774, 21.53], [7.097, 0.12, 22.013], [5.92, 9.153, 17.038], [3.596, 3.939, 23.541], [0.628, 5.371, 14.964], [7.095, 5.372, 22.013], [3.596, 0.121, 22.019], [0.24, 5.318, 19.963], [0.994, 0.057, 15.123], [2.277, 3.734, 16.983], [4.032, 8.079, 19.176], [3.828, 0.325, 19.851], [1.849, 9.501, 21.722], [8.848, 8.039, 23.11], [5.998, 6.169, 17.476], [3.596, 6.747, 23.485], [0.097, 1.497, 23.485], [5.344, 4.253, 21.719], [4.964, 3.535, 17.643], [7.097, 9.188, 23.539], [6.67, 8.053, 19.174], [1.608, 6.166, 17.882], [3.508, 5.536, 19.802], [0.965, 7.854, 16.004], [6.225, 4.869, 13.673], [5.757, 1.453, 15.774], [2.561, 6.664, 15.261], [4.137, 5.051, 15.61], [7.734, 3.646, 13.012], [6.56, 7.8, 15.162], [7.475, 7.199, 13.486], [0.178, 3.831, 13.725], [1.91, 8.089, 13.386], [6.527, 4.88, 15.848], [5.315, 0.97, 17.883], [9.955, 10.218, 12.886], [9.217, 8.476, 16.813], [8.828, 6.483, 18.298], [4.047, 2.605, 15.332], [9.338, 2.663, 16.582], [1.312, 8.873, 18.635], [4.188, 3.927, 13.519]]}, "run_times": ["melt and quench of 2 cells with the learned potential PET-MAD, 64 runs (162 atoms): 2,402 to 5,779 s each on 4 vCPUs (AMD EPYC, Intel Xeon).", "r²SCAN relaxation, 122 runs (162 atoms): 155 to 1,559 s each on 16 vCPUs (AMD EPYC, Intel Xeon).", "HSE06 single point, 3 runs (162 atoms): 502 to 911 s each on 16 vCPUs (AMD EPYC, Intel Xeon)."]}